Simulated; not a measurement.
{"formula": "VMo3Ga2C2", "space_group": "P3m1", "property": "magnetic ground state among collinear orders", "method": {"name": "r²SCAN", "program": "dft", "known_error": "On metals of V to Ni other than oxides and halides in our tests, it told rightly whether a magnet has a net moment or is an antiferromagnet in 82 of 96, made strong magnets' net moments 14% too large on average, and gave moments to 13 of 22 that have no magnetic order. Its competing phases and elements may have used any of our builds. Put on one zero, their energies agreed within 0.13 meV per atom in nine of ten, but about one magnetic run in fifty ended in another state."}, "notes": ["The moments are spins alone, and a site's is that within a sphere whose radius is about 0.4 of its atom's shortest bond.", "A label such as Mo3 counts that element's sites, in the structure's order.", "The polarisation is averaged over about 0.1 eV.", "Moments that are too large can reverse the polarisation's sign, as they do in iron.", "In our tests r²SCAN made most magnetic metals' net moments too large, a few by over half. A weak moment can be several times too large, and even a large one may not be real."], "caution": "Some of these results are doubtful; see the notes after them.", "values": {"magnetic_order": "ferromagnetic", "kind_of_order_is_decided_in_this_method": false, "net_moment_μB_per_formula_unit": 0.49, "magnetisation_T": 0.055, "site_moments_μB": {"V": 0.36, "Mo3": 0.05, "C2": -0.03}, "spin_polarisation_at_fermi_level_percent": 13, "list_of_orders": [{"order": "parallel spins", "energy_meV_per_magnetic_atom": 0}, {"order": "spins opposed in all of the V–V pairs at 13.01 Å", "energy_meV_per_magnetic_atom": 0.2}, {"order": "no moments", "energy_meV_per_magnetic_atom": 12.5}]}, "structure": {"cell": {"a": 3.02, "c": 13.03}, "sites": [["V", "1a", 0, 0, 0], ["Mo", "1a", 0, 0, 0.3196], ["Mo", "1b", "1/3", "2/3", 0.5025], ["Mo", "1b", "1/3", "2/3", 0.8284], ["Ga", "1a", 0, 0, 0.665], ["Ga", "1b", "1/3", "2/3", 0.1574], ["C", "1c", "2/3", "1/3", 0.411], ["C", "1c", "2/3", "1/3", 0.9207]], "relaxed_in": "r²SCAN", "starting_structure": "a calculated one from the Open Quantum Materials Database"}, "ground_state": {"method": "r²SCAN", "program": "dft", "energy_above_hull_meV_per_atom": 42}, "notes_on_the_results": {"notes": ["By their coarse meshes of k-points, the list's energies can be several meV off.", "The magnetic order is undecided, since the lowest states are too close to rank with confidence. One of them has opposed spins and no net moment, and the values are for another. DFT often gives a metal weak moments that the real one lacks, so this one's may not be real.", "No state is clearly lower than this one, of those found from six collinear starts. The list's distances and energies, per V, are from rougher runs with fewer k-points, on the structure relaxed from parallel spins. With the two compared states relaxed and with the full k-points, the best other state lies 0.2 meV per V lower. That is so slight that parallel spins are shown by convention."]}}